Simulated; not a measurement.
{"formula": "CaMg2Cu4", "space_group": "I4/mcm", "property": "relaxed structure and formation energy", "method": {"name": "r²SCAN", "program": "dft", "known_error": "On alloys and other crystals with few anions or none in our tests, it missed measured formation enthalpies by 0.05 eV per atom and volumes by 1.5% on average. Its competing phases and elements may have used any of our builds. Put on one zero, their energies agreed within 0.13 meV per atom in nine of ten, but about one magnetic run in fifty ended in another state."}, "notes": ["A learned potential took the relaxation's first steps, and DFT finished it. No distortion of lower symmetry was looked for, except any that an order of spins or orbitals brings, so the crystal may be unstable against one.", "The hull is built from a list of measured and predicted phases of these elements, in the same method. Most of those were relaxed by a learned potential and then loosely by DFT, which in a few left the potential's cell as it was.", "In our tests the cohesive energies of 22 transition metals missed by 0.4 eV per atom on average, and a compound carries its elements' errors in proportion.", "The states at the Fermi level are averaged over about 0.1 eV.", "The formation energy is relative to fcc Ca, hcp Mg and fcc Cu.", "Our list of phases has no other structure of this formula, so none was compared."], "caution": "Some of these results are doubtful; see the notes after them.", "values": {"formation_energy_eV_per_atom": -0.074, "energy_above_hull_meV_per_atom": 51, "cohesive_energy_eV_per_atom": 3.09, "band_gap_eV": 0.0, "states_at_fermi_level_per_eV_per_atom": 0.41, "unenhanced_sommerfeld_coefficient_mJ_per_K2_per_mol_of_atoms": 0.97, "density_g_per_cm3": 4.72, "volume_Å3_per_atom": 17.22, "magnetic_order": "none", "dimensions_of_bonding": 3, "is_polar": false, "nearest_neighbours_Å": {"Cu–Cu": 2.52, "Mg–Cu": 2.6, "Ca–Cu": 3.07}, "neighbours": {"Ca": "8 Cu at 3.07 Å and 8 Mg at 3.54 Å", "Mg": "8 Cu (2 at 2.60, 4 at 2.66 and 2 at 2.69 Å), 1 Mg at 3.47 Å and 4 Ca at 3.54 Å", "Cu": "5 Cu at 2.52 to 3.02 Å, 4 Mg (1 at 2.60, 2 at 2.66 and 1 at 2.69 Å) and 2 Ca at 3.07 Å"}, "lowest_mixture_of_other_formulas": [{"formula": "CaMg2Cu9", "space_group": "P6_3/mmc", "share_of_atoms": 0.762, "formation_energy_eV_per_atom": -0.123, "structure_is_from": "OQMD"}, {"formula": "CaMg2", "space_group": "P6_3/mmc", "share_of_atoms": 0.238, "formation_energy_eV_per_atom": -0.131, "structure_is_from": "the Materials Project"}], "energy_above_that_mixture_meV_per_atom": 51}, "structure": {"cell": {"a": 7.739, "c": 8.049}, "sites": [["Ca", "4a", 0, 0, 0.25], ["Mg", "8h", 0.1584, 0.6584, 0], ["Cu", "16l", 0.138, 0.638, 0.333]], "relaxed_in": "r²SCAN", "before_relaxation": {"source": "a calculated one from the Alexandria database", "space_group": "I4/mcm", "cell": {"a": 7.888, "c": 7.981}, "sites": [["Ca", "4a", 0, 0, 0.25], ["Mg", "8h", 0.1569, 0.6569, 0], ["Cu", "16l", 0.14, 0.64, 0.3331]]}}, "notes_on_the_results": {"notes": ["In a separate calculation of its elastic constants at 0 K, a strain lowered the structure's energy, so it came out mechanically unstable. These values are for it undistorted.", "The relaxed crystal is itself among the listed phases, one from Alexandria.", "No lower state came from starting with parallel spins."]}, "run_times": {"relaxation_and_ground_state": ["The learned potential PET-MAD, first guess at the structure, which DFT may not use (14 atoms): 18 s on 4 vCPUs (AMD EPYC).", "r²SCAN single point, 5 runs (14 atoms): from 15 s (192 k-points, light settings) to 35 s (192 k-points, spin-polarised, light settings) on 4 vCPUs (Intel Xeon), summing to 2.2 min.", "r²SCAN relaxation (14 atoms, 192 k-points, 5 steps): 12 s on 16 vCPUs (Intel Xeon).", "r²SCAN single point with band energies (14 atoms, 192 k-points, bands at 94 k-points): 17 s on 16 vCPUs (Intel Xeon).", "Together these used 18 vCPU-minutes."]}}